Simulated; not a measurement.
{"material": "amorphous B₆₉Mg₃₁ oxide", "family": "silicate glasses and oxynitrides", "design": {"base": "B", "second": "Mg", "second_percent": 31, "third": null, "third_percent": 0, "fourth": null, "fourth_percent": 0, "nitrogen": 0}, "nominal_atomic_percent": {"B": 29.42, "Mg": 13.22, "O": 57.36}, "method": "One cell of this glass, which learned potentials quenched from the melt and DFT then relaxed. One cell's values scatter about the glass's. Springs kept the hot anions from pairing. So fast a quench leaves more disorder than a real glass has, and the composition may really crystallise or unmix. VASP then calculated the cells in r²SCAN+rVV10 at one k-point, without spin. A cell counts as relaxed if no force is over 0.15 eV/Å. A learned potential proposes how the ions follow a strain or a field, and directions in which it slides are pinned. That can leave one cell's modulus a fifth too high. The moduli are Voigt's averages, an upper bound. Neighbours are counted within 1.32 times the cation's usual distance to its three nearest anions, and their means are over the cations. The mean bond length averages each kind of bond's median. The formation energy is from the elements' crystals and molecules, whose runs had their own cutoff and k-meshes, with no correction. The electrons' responses are plain r²SCAN's. The spectrum is of independent electrons on a finer mesh, with the empty bands raised by HSE06's shift. Tauc's line is fitted where α is 30,000 to 200,000 per cm, and no gap is given where it ends well below the cells' lowest transitions. The index is at 633 nm, from ε∞ in a finite field, with that spectrum's dispersion.", "check_against_measurements": {"summary": "Against measurements on dense films and bulk glasses of oxides and oxynitrides, this method's mean error, and its root-mean-square error in a change, were: density 1% low and 5% (45 cases); Young's modulus 18% low and 21% (29 cases); index 1% high and 3% (34 cases); dielectric constant κ 3% low and 37% (76 cases); Tauc gap 13% low and 23% (31 cases, and 1 with no value). Over amorphous materials of all sorts, they were 1% high and 2% for 50 bond lengths, and 1% high and 13% for 53 coordination numbers. No formation energy or thermal conductivity was compared.", "properties": {"density": {"bar": "met", "least_change_taken_as_resolved": "12%"}, "Young's modulus": {"bar": "missed, with an error in a change of 21% (23% among films), against a bar of 11% and 64% for predicting no change", "least_change_taken_as_resolved": "26%"}, "refractive index": {"bar": "missed, with an error in a change of 4.1% among films, against a bar of 3.5% and 19% for predicting no change", "least_change_taken_as_resolved": "7%"}, "dielectric constant κ": {"bar": "missed, with an error in a change of 37% (45% among films), against a bar of 15% and 90% for predicting no change", "least_change_taken_as_resolved": "57%"}, "Tauc gap": {"bar": "missed, with an error in a change of 23%, against a bar of 9% and 39% for predicting no change", "least_change_taken_as_resolved": "26%"}, "mean bond length": {"bar": "missed, with an error in a change of 2.7% among films, against a bar of 2% and 22% for predicting no change", "least_change_taken_as_resolved": "4%"}, "mean coordination number": {"bar": "missed, with an error in a change of 13% (15% among films), against a bar of 10% and 69% for predicting no change", "least_change_taken_as_resolved": "17%"}}}, "atoms_in_the_cell": {"B": 30, "Mg": 13, "O": 58}, "density_g_per_cm3": 2.318, "youngs_modulus_gpa": 65.537, "mean_coordination": 3.767, "mean_bond_length_angstrom": 1.655, "formation_energy_ev_per_atom": -2.629, "static_dielectric_constant": 5.413, "refractive_index": 1.549, "tauc_gap_ev": 6.474, "bulk_modulus_gpa": 42.814, "shear_modulus_gpa": 26.323, "electronic_dielectric_constant": 2.369, "hse06_gap_between_levels_at_gamma_ev": 5.374, "failures": [], "structure_from_the_learned_potential": {"cubic_cell_side_angstrom": 10.426, "positions_angstrom": {"B": [[2.476, 1.322, 4.391], [4.686, 8.358, 2.294], [10.332, 1.664, 4.36], [6.364, 0.249, 5.487], [3.532, 4.568, 7.746], [5.859, 9.069, 9.48], [9.962, 6.483, 3.197], [0.459, 3.447, 1.295], [7.362, 2.636, 9.993], [8.478, 5.731, 6.368], [8.895, 6.465, 9.582], [3.483, 1.119, 6.649], [8.936, 3.566, 5.322], [4.967, 0.792, 8.609], [2.342, 10.371, 8.207], [2.612, 4.648, 1.259], [1.728, 8.532, 9.754], [8.949, 10.244, 3.192], [5.41, 6.976, 0.297], [8.776, 4.665, 1.784], [9.644, 8.402, 4.627], [2.564, 2.294, 1.924], [6.901, 5.09, 10.41], [3.557, 3.676, 3.89], [8.956, 1.129, 9.083], [8.061, 10.095, 7.214], [3.911, 0.385, 2.556], [1.236, 7.967, 5.925], [8.726, 7.793, 7.778], [5.326, 1.982, 3.866]], "Mg": [[8.966, 1.584, 1.539], [6.27, 7.739, 6.126], [3.347, 7.508, 8.09], [4.697, 3.364, 10.124], [5.965, 0.522, 0.935], [0.846, 6.189, 8.185], [3.808, 8.913, 5.099], [9.006, 9.399, 0.042], [1.037, 6.506, 0.743], [2.527, 6.677, 3.237], [3.432, 5.955, 5.788], [6.119, 4.114, 5.753], [1.307, 0.644, 0.139]], "O": [[5.562, 5.633, 0.132], [8.923, 0.054, 8.203], [4.572, 9.686, 1.887], [3.104, 4.899, 4.106], [1.341, 7.831, 7.246], [5.221, 7.813, 9.587], [1.992, 7.2, 9.664], [10.06, 5.904, 9.867], [5.931, 1.427, 4.921], [8.957, 7.883, 9.12], [7.95, 8.686, 7.06], [4.523, 1.469, 7.47], [7.651, 6.007, 9.568], [7.18, 5.945, 6.081], [0.621, 6.977, 2.565], [4.058, 7.909, 3.379], [8.705, 10.035, 1.894], [7.397, 0.489, 6.41], [7.278, 1.98, 0.746], [2.689, 2.589, 3.394], [5.034, 1.4, 9.805], [9.195, 6.658, 7.195], [3.294, 0.199, 3.855], [7.604, 4.975, 1.27], [9.403, 7.088, 4.291], [4.518, 4.529, 6.756], [3.288, 3.431, 1.285], [1.092, 2.256, 1.492], [4.415, 7.525, 6.451], [9.379, 5.299, 2.81], [9.289, 4.67, 6.128], [2.975, 0.987, 1.586], [1.198, 4.542, 1.082], [0.194, 8.784, 5.449], [7.706, 3.347, 4.947], [1.749, 0.986, 8.725], [8.118, 2.187, 8.92], [9.516, 3.493, 1.349], [8.752, 9.344, 4.181], [3.465, 3.945, 8.904], [1.092, 1.022, 4.319], [6.869, 9.488, 10.268], [5.351, 9.881, 8.464], [6.649, 3.786, 9.774], [3.066, 1.849, 5.595], [9.313, 1.148, 3.496], [2.127, 7.44, 5.036], [2.516, 5.517, 7.451], [2.869, 10.3, 6.889], [9.689, 0.931, 10.206], [0.771, 9.099, 0.101], [5.824, 9.483, 5.256], [10.078, 2.785, 5.047], [4.893, 3.311, 4.079], [2.988, 5.888, 1.44], [2.669, 9.253, 9.0], [5.098, 1.37, 2.661], [5.461, 7.525, 1.529]]}}, "structure_relaxed_by_dft": {"cubic_cell_side_angstrom": 10.396, "positions_angstrom": {"B": [[2.466, 1.326, 4.367], [4.669, 8.328, 2.301], [10.308, 1.668, 4.323], [6.346, 0.272, 5.468], [3.535, 4.52, 7.71], [5.861, 9.025, 9.447], [9.891, 6.462, 3.241], [0.445, 3.462, 1.312], [7.362, 2.61, 9.945], [8.453, 5.729, 6.334], [8.854, 6.43, 9.562], [3.478, 1.111, 6.615], [8.927, 3.587, 5.25], [4.982, 0.768, 8.571], [2.332, 10.303, 8.148], [2.604, 4.677, 1.279], [1.767, 8.49, 9.742], [8.916, 10.196, 3.184], [5.363, 6.933, 0.302], [8.703, 4.643, 1.805], [9.591, 8.383, 4.665], [2.555, 2.306, 1.904], [6.849, 5.049, 10.371], [3.532, 3.685, 3.877], [8.989, 1.132, 9.031], [8.058, 10.075, 7.175], [3.911, 0.39, 2.533], [1.212, 7.97, 5.955], [8.696, 7.775, 7.768], [5.325, 2.006, 3.834]], "Mg": [[8.974, 1.56, 1.523], [6.248, 7.733, 6.109], [3.378, 7.466, 8.096], [4.666, 3.322, 10.095], [5.97, 0.505, 0.935], [0.863, 6.156, 8.187], [3.785, 8.912, 5.11], [8.982, 9.369, 0.039], [1.007, 6.543, 0.767], [2.484, 6.686, 3.262], [3.414, 5.946, 5.778], [6.11, 4.127, 5.691], [1.335, 0.633, 0.122]], "O": [[5.505, 5.588, 0.117], [8.946, 0.058, 8.145], [4.577, 9.657, 1.878], [3.057, 4.9, 4.104], [1.308, 7.822, 7.277], [5.195, 7.781, 9.565], [2.02, 7.155, 9.652], [10.03, 5.885, 9.855], [5.913, 1.45, 4.898], [8.911, 7.857, 9.116], [7.915, 8.664, 7.046], [4.522, 1.436, 7.434], [7.613, 5.963, 9.533], [7.151, 5.943, 6.051], [0.571, 6.971, 2.597], [4.032, 7.9, 3.393], [8.697, 9.979, 1.883], [7.395, 0.51, 6.377], [7.29, 1.936, 0.722], [2.673, 2.591, 3.376], [5.032, 1.364, 9.776], [9.162, 6.635, 7.193], [3.298, 0.213, 3.833], [7.536, 4.937, 1.271], [9.365, 7.056, 4.359], [4.506, 4.492, 6.703], [3.278, 3.453, 1.274], [1.087, 2.265, 1.467], [4.401, 7.505, 6.439], [9.281, 5.303, 2.831], [9.272, 4.674, 6.078], [2.976, 0.999, 1.56], [1.178, 4.57, 1.142], [0.167, 8.79, 5.48], [7.694, 3.378, 4.855], [1.715, 0.944, 8.65], [8.153, 2.2, 8.879], [9.473, 3.488, 1.375], [8.697, 9.301, 4.175], [3.44, 3.843, 8.839], [1.086, 1.003, 4.294], [6.867, 9.436, 10.244], [5.383, 9.83, 8.412], [6.612, 3.743, 9.738], [3.05, 1.853, 5.575], [9.282, 1.135, 3.485], [2.098, 7.439, 5.059], [2.547, 5.524, 7.465], [2.873, 10.242, 6.828], [9.703, 0.915, 10.168], [0.81, 9.047, 0.135], [5.795, 9.477, 5.249], [10.08, 2.825, 4.967], [4.874, 3.334, 4.047], [2.97, 5.92, 1.469], [2.703, 9.219, 8.977], [5.105, 1.386, 2.629], [5.429, 7.472, 1.539]]}}, "run_times": ["melt and quench on the learned potential PET-MAD-S 1.6 (with VASP's single points, to correct its pressure), 6 runs (101 to 103 atoms): 3,315 to 6,963 s each on 4 vCPUs (AMD EPYC).", "r²SCAN+rVV10 relaxation in VASP, 6 runs (101 to 103 atoms): 221 to 2,134 s each on 16 vCPUs (AMD EPYC).", "r²SCAN response to a field in VASP, 4 runs (101 to 103 atoms): 800 to 1,010 s each on 16 vCPUs (AMD EPYC, Intel Xeon).", "r²SCAN+rVV10 force constants in VASP, 4 runs (101 to 103 atoms): 411 to 569 s each on 16 vCPUs (AMD EPYC, Intel Xeon).", "r²SCAN+rVV10 elastic constants in VASP, 6 runs (101 to 103 atoms): 339 to 780 s each on 16 vCPUs (AMD EPYC, Intel Xeon).", "HSE06 levels in VASP, 4 runs (101 to 103 atoms): 109 to 197 s each on 16 vCPUs (AMD EPYC).", "r²SCAN optical spectrum in VASP, 4 runs (101 to 103 atoms): 386 to 818 s each on 16 vCPUs (AMD EPYC, Intel Xeon).", "r²SCAN response to a field in VASP (again, by damped steps, as the Born charges had missed their sum rule) (103 atoms): 845 s on 16 vCPUs (Intel Xeon)."]}